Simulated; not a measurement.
{"formula": "BaCuN", "space_group": "C2/c", "property": "surface energy and work function", "of": {"face": "(0 0 1)", "terminations": ["Ba, with N at 0.22 Å beneath it as cut", "Ba, with Ba at 1.12 Å and N at 1.33 Å beneath it as cut"]}, "method": {"name": "r²SCAN on a slab", "program": "dft", "known_error": "In our r²SCAN tests, work functions were 0.2 eV too low on average and up to 0.7 (37 faces of 16 crystals), and five elements' mean surface energies within 21% of measurement; compounds' are untested."}, "notes": ["The surface stress is rough: in our test on one face of a metal, it went from 0.8 to 1.9 N/m with the mesh and the thickness.", "The cut breaks 17.4 Ba–Cu (3.30 to 3.52 Å) and 10.0 Ba–N (2.80 to 2.85 Å) bonds per nm², for the two new faces together.", "The slab's two sides differ, so its energy and stress are their means, and any pair of numbers is in the order of the terminations.", "The slab is bare and stoichiometric. A learned potential (PET-OMat) chose its cut and starting positions, from which r²SCAN relaxed it, with its middle held. A reconstruction may have been missed, and no other thickness was tried."], "caution": "Some of these results are doubtful; see the notes after them.", "structure": {"cell": {"a": 14.402, "b": 5.574, "c": 9.494, "beta": 102.79}, "sites": [["Ba", "4e", 0, 0.2827, 0.25], ["Ba", "8f", 0.1684, 0.2383, 0.6292], ["Cu", "4c", 0.25, 0.25, 0], ["Cu", "8f", 0.0743, 0.2315, 0.9413], ["N", "4a", 0, 0, 0], ["N", "8f", 0.1587, 0.457, 0.8942]], "relaxed_in": "r²SCAN", "starting_structure": "a measured one from the Crystallography Open Database", "slab": {"atoms": 36, "thickness_A": 18.5, "surface_cell": {"a": 5.57, "b": 7.72, "gamma": 111.2}}}, "values": {"mean_surface_energy_J_per_m2": 0.74, "work_function_eV": [2.39, 2.5], "mean_tensile_surface_stress_averaged_over_directions_N_per_m": 0.6, "outer_atoms_move_out_from_slab_middle_A": [{"Ba": 0.01}, {"Ba": -0.08}]}, "ground_state": {"method": "r²SCAN", "program": "dft", "energy_above_hull_meV_per_atom": 0, "magnetic_order": "none"}, "notes_on_the_results": {"notes": ["Those differ slightly, which adds to the error of any difference between the runs, and can by itself fail a check.", "Another cut of this face gives 0.68 J/m².", "The remaining notes are on the crystal's structure and ground state.", "The ground state's bands, in r²SCAN, touch or overlap only slightly, and that functional can close a real gap."]}, "run_times": {"this_property": ["The learned potential PET-OMat, first guess at the structure, which DFT may not use (18 atoms): 10 s on 4 vCPUs (AMD EPYC).", "The learned potential PET-OMat, screening and relaxations of candidate slabs, 4 runs: from 73 s (at most 112 atoms, 1 face) to 10 min (at most 112 atoms, 15 faces) on 16 vCPUs, summing to 15 min.", "r²SCAN relaxation in a fixed cell, 5 runs (cell with vacuum): from 46 s (36 atoms, 28 k-points, 5 steps) to 2.2 min (72 atoms, 21 k-points, 5 steps) on 16 vCPUs (AMD EPYC), summing to 6.1 min.", "r²SCAN single point, 7 runs: from 33 s (18 atoms, 600 k-points) to 3.7 min (36 atoms, 70 k-points, cell with vacuum) on 16 vCPUs, summing to 12 min.", "r²SCAN single point (18 atoms, 490 k-points): 6.7 min on 4 vCPUs (Intel Xeon Platinum 8124M).", "r²SCAN single point (72 atoms, 40 k-points, cell with vacuum): 16 min on 16 vCPUs (AMD EPYC).", "r²SCAN single point with band energies (36 atoms, 60 k-points, bands at 18 k-points, cell with vacuum): 3.5 min on 16 vCPUs (Intel Xeon).", "Together these used 15 vCPU-hours.", "These runs were for 5 cuts of its faces together."]}}